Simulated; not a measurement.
{"formula": "RaSrBiAt", "space_group": "R3m", "property": "spin–orbit splittings at the band edges", "method": {"name": "r²SCAN with spin–orbit coupling", "program": "dft", "known_error": "In our tests on 11 semiconductors with no atom heavier than tellurium, r²SCAN's split-off energies were typically 5% under the measured ones (in Carrier and Wei, arXiv:cond-mat/0403409), while its gaps are usually too narrow, and its spin splittings have had only one test against measurement (Sakano et al., arXiv:1205.3005)."}, "notes": ["The bands, and so the gap, were made self-consistent with spin–orbit coupling, with no atom moved.", "The remaining notes are on the crystal's structure and ground state.", "Nearly all the compounds of At and Ra from which the hull is built are copies of like elements' compounds, so a missing competing phase is likelier than usual.", "Spin–orbit coupling, left out unless a result names it, is strong in At. In our r²SCAN tests it raised four astatides' formation energies by 0.2 eV per At atom, lowered KAtF₄'s by as much, and narrowed the astatides' gaps by up to 0.9 eV.", "The ground state's two gaps alone don't show whether spin–orbit coupling has inverted the bands.", "Without spin–orbit coupling, the gap in r²SCAN+rVV10 of a compound of Pb, Bi or Po can be far wider than the real one, as it is in PbTe and Bi₂Te₃.", "With spin–orbit coupling a gap in r²SCAN+rVV10 is usually too narrow, unless the bands are inverted, so it needn't be nearer the real one than the gap without."], "caution": "Some of these results are doubtful; see the notes after them.", "values": {"r²SCAN_gap_without_the_coupling_eV": 1.13, "r²SCAN_gap_with_the_coupling_eV": 0.65, "valence_top_at": "Γ", "conduction_bottom_at": "Γ", "valence_spin_splitting_meV": 0, "valence_spin_splitting_coefficient_α_eV_Å": "under 0.05", "conduction_spin_splitting_meV": 2, "conduction_spin_splitting_coefficient_α_eV_Å": 0.32}, "structure": {"cell": {"a": 5.093, "c": 24.869}, "sites": [["Ra", "3a", 0, 0, 0], ["Sr", "3a", 0, 0, 0.4756], ["Bi", "3a", 0, 0, 0.7454], ["At", "3a", 0, 0, 0.2321]], "relaxed_in": "r²SCAN+rVV10", "starting_structure": "a guess, made by putting other elements into another crystal's structure, with its cell estimated from like compounds, by learned potentials and a fit to DFT's volumes"}, "ground_state": {"method": "r²SCAN+rVV10", "program": "dft", "energy_above_hull_meV_per_atom": 18, "magnetic_order": "none"}, "notes_on_the_results": {"notes": ["In so narrow a gap the coupling may have inverted the bands, which this calculation doesn't check.", "Without the coupling, the valence edge at Γ has three levels within 582 meV. With it, the second pair of levels there lies 365 meV lower than the first, and the third 1.82 eV lower. The closest fit to one threefold level has a split-off energy of 1.56 eV. That doesn't count as a value, since levels so far apart may be unrelated, and fit by chance.", "Without the coupling, the conduction edge isn't a threefold level that lies clear of the other bands, so it gets no split-off energy.", "Spins at the valence edge: the band's two branches lie within 1 meV of each other. Near Γ they have no splitting that is linear in k, or one with a coefficient under 0.05 eV Å.", "Spins at the conduction edge: the band's two branches lie 2.4 meV apart. The edge lies 0.004 Å⁻¹ from Γ, where time reversal makes them meet, and under 1 meV lower than the band there. Near Γ they part by 2αk, with a linear coefficient α of 0.32 eV Å across [0 0 1] and next to nothing along it. The spins circle round the point at right angles to k, in Rashba's pattern. Their component along any one axis makes up at most 50% of their squared length, with each direction of k weighted by its splitting squared. Rashba's pattern makes up 100% of the spins' squared length, with the same weights."]}, "run_times": {"this_property": ["r²SCAN single point, 2 runs (4 atoms): 5 s (49 k-points) and 12 s (242 k-points) on 4 vCPUs (Intel Xeon).", "r²SCAN single point with band energies, 2 runs (4 atoms, 49 k-points): 5 s (bands at 3 k-points) and 9 s (bands at 35 k-points) on 4 vCPUs (Intel Xeon).", "r²SCAN+SOC single point with band energies (4 atoms, 49 k-points, with a search for the band edges over many further k-points): 50 s on 16 vCPUs (Intel Xeon).", "Together these used 15 vCPU-minutes."]}}